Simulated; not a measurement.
{"formula": "AuSc6Se3S2", "space_group": "C2/m", "property": "orbital make-up of the electronic states", "method": {"name": "r²SCAN, with Löwdin's projections of the states", "program": "our DFT code", "known_error": "In our tests on 61 crystals, our DFT code and VASP agreed within 0.05 eV on a centre and 1 point on a share nine times in ten, but another choice of orbitals often changes a share by 10 to 60% of itself, and typically moves a centre by 0.1 eV, or by 0.3 for an early metal's d and 0.7 for a metal's p."}, "notes": ["Our DFT code projects the states on free atoms' orbitals, made orthogonal by Löwdin's method, and our own script averages over energy, so counts and shares are approximate.", "A shell's centre is the mean energy of the middle 80% of its filled states, over all its element's atoms, and its marks are the means around their 10% and 90% points. Its count includes its share of the bonds, so a formally empty shell has one too.", "Energies are from the Fermi level, and states are counted down to −12 eV, or −17 for Sc 3d, Se 4p and S 3p. A shell may have gaps between its marks, so its centre is a mean and needn't be a level. Weight in a distant band can pull a mark far out, and the centre too.", "Densities of states are of both spins, and are converged to about 5%, except beside narrow peaks and in dips. Those at the Fermi level are averaged over about 0.1 eV, so beside a steep edge they take in its tail.", "The rest of the states lies in shells that aren't named, such as most elements' outer s, or in no orbital, as between the atoms. Most metals' empty p shells aren't projected on, so their neighbours' counts and shares take in part of that weight.", "The d shell of Sc is wide enough to take in part of the neighbours' states, so its weight in the filled states and at the Fermi level can be too high.", "These states are calculated without spin–orbit coupling, which would split Au 5d and Se 4p."], "structure": {"cell": {"a": 6.618, "b": 11.452, "c": 6.626, "beta": 109.33}, "sites": [["Au", "2a", 0, 0, 0], ["Sc", "4i", 0.261, 0, 0.7644], ["Sc", "8j", 0.2516, 0.33, 0.7629], ["Se", "2d", 0, 0.5, 0.5], ["Se", "4h", 0, 0.1664, 0.5], ["S", "4g", 0, 0.3338, 0]], "relaxed_in": "r²SCAN", "starting_structure": "a calculated one from the Alexandria database"}, "values": {"filled_shells": {"Au 5d": {"electrons_per_atom": 9.5, "centre_eV": -5.57, "lower_mark_eV": -6.0, "upper_mark_eV": -4.6}, "Sc 3d": {"electrons_per_atom": 2.0, "centre_eV": -3.01, "lower_mark_eV": null, "upper_mark_eV": -0.3}, "Se 4p": {"electrons_per_atom": 4.8, "centre_eV": -4.93, "lower_mark_eV": -6.5, "upper_mark_eV": -3.8}, "S 3p": {"electrons_per_atom": 4.8, "centre_eV": -5.42, "lower_mark_eV": -6.7, "upper_mark_eV": -4.3}}, "states_at_the_fermi_level_per_eV_per_atom": 0.41, "mean_states_per_eV_per_atom_in_ranges_from_the_fermi_level": {"−1.5 to 0 eV": 0.39, "−0.3 to 0 eV": 0.37, "0 to 0.3 eV": 0.44, "0 to 1.5 eV": 0.83}, "shares_at_the_fermi_level_percent": {"Sc 3d": 80, "Se 4p": 4, "S 3p": 2, "Au 5d": 1, "the rest": 13}, "states_at_the_fermi_level_per_eV_per_atom_of_its_element": {"Au 5d": 0.054, "Sc 3d": 0.66, "Se 4p": 0.066, "S 3p": 0.039}}, "ground_state": {"method": "r²SCAN", "program": "our DFT code", "energy_above_hull_meV_per_atom": 46, "magnetic_order": "none"}, "notes_on_the_results": {"notes": ["Part of Sc 3d lies far down, among the s bands, which pull its lower mark down to −8.2 eV, so that isn't given as a value.", "Within 1.5 eV of the Fermi level the density of states, per eV and atom and averaged over about 0.1 eV, is highest (1.43) at the upper end of that range. Unaveraged, it is under 0.002, as in a gap or a very light band, from about −3.42 to −1.27 eV."]}, "run_times": {"this_property": ["Our DFT code, r²SCAN single point with density of states (12 atoms, 294 k-points, 1,584-point k-mesh for the density of states): 51 s on 16 vCPUs (AMD EPYC)."]}}